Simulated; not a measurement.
{"formula": "GaSe", "space_group": "R3m", "property": "point defect", "of": {"defect": "As on Se's site", "site": ["Se", "3a", 0, 0, 0.4823]}, "method": {"name": "DD-RSH-CAM supercell at one k-point, with the atoms relaxed from where r²SCAN+rVV10 left them after a search in PBEsol, and corrected for its size, with r²SCAN+rVV10's changes of energy in a larger supercell of 128 atoms", "program": "VASP 6.6.1, with our DFT code for the band gap and the permittivities, and pydefect 0.10.1 for the correction", "known_error": "Four deep acceptors' levels were 0.4 to 1.2 eV deeper than measured; those tests had no larger supercell and no relaxation in the hybrid."}, "notes": ["An element's sites are numbered in the order in which the structure lists them.", "The remaining notes are on the crystal's structure and ground state.", "The gap in r²SCAN+rVV10 is typically 20 to 30% too narrow, by our tests."], "caution": "Some of these results are doubtful; see the notes after them.", "values": {"stable_charges": null, "transition_levels": null}, "structure": {"cell": {"a": 3.755, "c": 24.09}, "sites": [["Ga", "3a", 0, 0, 0], ["Ga", "3a", 0, 0, 0.1009], ["Se", "3a", 0, 0, 0.2853], ["Se", "3a", 0, 0, 0.4823]], "relaxed_in": "r²SCAN+rVV10", "starting_structure": "a calculated one from the Materials Project"}, "ground_state": {"method": "r²SCAN+rVV10", "program": "our DFT code", "energy_above_hull_meV_per_atom": 0, "magnetic_order": "none"}, "notes_on_the_results": {"notes": ["Charges from +1 to −1 were calculated, in a supercell of 48 atoms whose images lie 11.2 Å apart. There, at one mean-value k-point, away from Γ, VASP relaxed 14 defect structures with PBEsol, and then, with r²SCAN+rVV10, the best at each charge that the defect held. A relaxation stops, often at its first step in the second functional, once it is predicted to gain under 4 meV more in the first or 8 meV in the second, and that gain is counted. One that runs out of steps may have up to 50 meV left. The size correction (after Kumagai and Oba) uses a static permittivity of 6.1 to 10.4 by axis. Each of two sites of Se had its own search through the charges. The numbers here are for the site Se2, on which the defect costs least in r²SCAN+rVV10, to within 0.05 eV, at a charge of −1.", "VASP then relaxed the perfect cell and two of the defect's structures in DD-RSH-CAM, on the same lattice but without dispersion forces. The perfect cell's atoms moved by up to 0.02 Å, which gained 0.07 eV, and the defect's structures were given the same moves beforehand. The valence-band top is the perfect cell's highest level, moved by r²SCAN's step from its k-point to the true top. The gap of 2.15 eV is DD-RSH-CAM's by our DFT code on r²SCAN's structure, less the 0.02 eV by which relaxing narrowed it at the cell's k-point. DD-RSH-CAM's share of exact exchange falls from 100% at short range to 15% at long range, which is the inverse of the crystal's electronic permittivity, and is half way between at 0.4 Å.", "With r²SCAN+rVV10, VASP also relaxed the states that are stable or nearly so in a larger supercell, of 128 atoms whose images lie 15.0 Å apart, and corrected them likewise. That changed their energies by +0.03 eV at −1. DD-RSH-CAM wasn't run in that cell, and its energies at those charges are given the same changes.", "Its levels in DD-RSH-CAM aren't settled, since at a charge of 0 a carrier has a wide orbital, which in so small a cell gains up to 0.3 eV too much by exchange with itself.", "Counting from the valence-band top, the study from r²SCAN+rVV10's energies, in HSE06's gap of 1.8 eV, has (0/−1) shallow, about 0.061 eV from the valence-band top by a hydrogen-like model.", "These further numbers aren't settled. By DD-RSH-CAM's own states, at 0 and −1, (0/−1) lies 0.50 eV above the valence-band top. The energy of so spread a hole depends on the cell. At its one k-point, the perfect crystal's highest filled level lies 0.20 eV below the valence-band top, and the hole gains up to 0.25 eV by exchange with itself."]}, "run_times": {"this_property": ["Our DFT code, r²SCAN DFPT permittivity and Born charges with their ground state (4 atoms, 256 k-points, 864-point k-mesh for the density and further k-points of its own for the field's response): 65 s on 4 vCPUs (AMD EPYC 9R14).", "Our DFT code, RPA@r²SCAN dielectric matrix at one q-point with its ground state (4 atoms, 4 k-points, 880 empty bands, 150 eV screening cutoff): 8 s on 4 vCPUs (AMD EPYC).", "Our DFT code, DD-RSH-CAM single point (4 atoms, 196 k-points): 30 s on 16 vCPUs (AMD EPYC).", "Our DFT code, DD-RSH-CAM's screened stand-in single point with band energies (4 atoms, 196 k-points, bands at 3 k-points): 50 s on 16 vCPUs (AMD EPYC).", "Our DFT code, r²SCAN single point, 2 runs (4 atoms): 5 s (100 k-points) and 12 s (400 k-points) on 4 vCPUs.", "Our DFT code, r²SCAN single point with band energies, 4 runs (4 atoms): from 7 s (100 k-points, bands at 25 k-points) to 11 s (100 k-points, bands at 80 k-points) on 4 vCPUs, summing to 36 s.", "Our DFT code, HSE06 single point with band energies (4 atoms, 196 k-points, bands at 2 k-points): 23 s on 16 vCPUs (AMD EPYC).", "Our DFT code, r²SCAN DFPT Γ-point phonons, permittivity and Born charges with their ground state (4 atoms, 256 k-points, 864-point k-mesh for the density and further k-points of its own for the field's response): 31 s on 16 vCPUs (AMD EPYC).", "pydefect, finite-size charge corrections, 14 runs: 2 to 4 s each on 4 vCPUs, summing to 31 s.", "Its runs, timed or not, include those on the perfect crystal, and the semilocal search for the defect's structures."]}}